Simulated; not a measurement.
{"formula": "Sc(NH3)Br3", "space_group": "P-1", "property": "orbital make-up of the electronic states", "method": {"name": "r²SCAN+rVV10, with Löwdin's projections of the states", "program": "our DFT code", "known_error": "In our tests on 61 crystals, our DFT code and VASP agreed within 0.05 eV on a centre and 1 point on a share nine times in ten, but another choice of orbitals often changes a share by 10 to 60% of itself, and typically moves a centre by 0.1 eV, or by 0.3 for an early metal's d and 0.7 for a metal's p."}, "notes": ["Our DFT code projects the states on free atoms' orbitals, made orthogonal by Löwdin's method, and our own script averages over energy, so counts and shares are approximate.", "A shell's centre is the mean energy of the middle 80% of its filled states, over all its element's atoms, and its marks are the means around their 10% and 90% points. Its count includes its share of the bonds, so a formally empty shell has one too.", "What a shell has below the lowest energy that is counted, as in the 2s bands of N, O and F, is left out, so its count can be short.", "Energies are from the valence-band top, and states are counted down to −12 eV. A shell may have gaps between its marks, so its centre is a mean and needn't be a level. Weight in a distant band can pull a mark far out, and the centre too.", "The shares of the highest filled and the lowest empty state are means over any states that are degenerate with them. Those within 0.3 eV can differ, since a flatter band nearby can outweigh that state.", "The rest of the states lies in shells that aren't named, such as most elements' outer s, or in no orbital, as between the atoms. Most metals' empty p shells aren't projected on, so their neighbours' counts and shares take in part of that weight.", "The d shell of Sc is wide enough to take in part of the neighbours' states, so its weight in the filled states can be too high.", "These states are calculated without spin–orbit coupling, which would split Br 4p.", "The remaining notes are on the crystal's structure and ground state.", "The gap in r²SCAN+rVV10 is typically 20 to 30% too narrow, by our tests."], "values": {"filled_shells": {"Sc 3d": {"electrons_per_atom": 1.3, "centre_eV": -1.95, "lower_mark_eV": -3.0, "upper_mark_eV": -0.8}, "N 2p": {"electrons_per_atom": 4.3, "centre_eV": -5.13, "lower_mark_eV": -6.4, "upper_mark_eV": -2.2}, "H 1s": {"electrons_per_atom": 0.4, "centre_eV": -6.39, "lower_mark_eV": -6.4, "upper_mark_eV": -5.1}, "Br 4p": {"electrons_per_atom": 5.4, "centre_eV": -1.44, "lower_mark_eV": -2.7, "upper_mark_eV": -0.4}}, "shares_within_0.3_eV_of_the_valence_band_top_percent": {"Br 4p": 96, "N 2p": 2, "Sc 3d": 1, "the rest": 1}, "shares_within_0.3_eV_of_the_conduction_band_bottom_percent": {"Sc 3d": 88, "Br 4p": 8, "H 1s": 1, "the rest": 3}, "shares_of_the_highest_filled_state_percent": {"Br 4p": 95, "N 2p": 3, "Sc 3d": 1, "the rest": 1}, "shares_of_the_lowest_empty_state_percent": {"Sc 3d": 88, "Br 4p": 8, "H 1s": 1, "the rest": 3}}, "structure": {"cell": {"a": 7.326, "b": 9.465, "c": 9.513, "alpha": 73.16, "beta": 77.44, "gamma": 79.06}, "sites": [["Sc", "2i", 0.0772, 0.1958, 0.4417], ["Sc", "2i", 0.4002, 0.3083, 0.0535], ["N", "2i", 0.2627, 0.2912, 0.5396], ["N", "2i", 0.3142, 0.794, 0.0412], ["H", "2i", 0.2057, 0.7702, 0.0044], ["H", "2i", 0.2331, 0.2671, 0.6535], ["H", "2i", 0.2498, 0.405, 0.5028], ["H", "2i", 0.2863, 0.7586, 0.1551], ["H", "2i", 0.3012, 0.9078, 0.0158], ["H", "2i", 0.4026, 0.254, 0.5135], ["Br", "2i", 0.0853, 0.4276, 0.2049], ["Br", "2i", 0.0973, 0.9586, 0.6728], ["Br", "2i", 0.2295, 0.6797, 0.4334], ["Br", "2i", 0.2245, 0.1845, 0.928], ["Br", "2i", 0.4051, 0.0799, 0.2937], ["Br", "2i", 0.4108, 0.5487, 0.8262]], "relaxed_in": "r²SCAN+rVV10", "starting_structure": "a measured one from the Crystallography Open Database"}, "ground_state": {"method": "r²SCAN+rVV10", "program": "our DFT code", "energy_above_hull_meV_per_atom": 0, "magnetic_order": "none"}, "run_times": {"this_property": ["Our DFT code, r²SCAN+rVV10 single point with density of states (32 atoms, 36 k-points, 392-point k-mesh for the density of states): 1.7 min on 16 vCPUs (AMD EPYC)."]}}